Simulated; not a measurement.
{"formula": "Y4Al4O11", "space_group": "P1", "property": "Seebeck coefficient against doping and temperature", "of": {"carriers": "electrons"}, "method": {"name": "Boltzmann equation at a constant relaxation time, on r²SCAN's bands with spin–orbit coupling", "program": "The DFT code and BoltzTraP2 26.3.1", "known_error": "In our only tests with gaps over 1 eV in r²SCAN, on three oxides and TiCoSb, whose gaps reach 2.2 eV, it fell short of all 14 measured coefficients, typically by a third."}, "notes": ["BoltzTraP2 interpolated the bands from 484 k-points that symmetry leaves distinct, and misses further points near the edges by about 1 meV.", "Each mass is that of one parabolic band with as many electrons and the same conductivity or Seebeck coefficient.", "The values without an axis are for grains of all orientations side by side. In so low a symmetry the axes are the conductivity's principal ones, which are found anew at each doping and temperature.", "While one sign of carrier conducts, the coefficient depends on how the relaxation time changes with energy, and not on its length. The second set of values has scattering in proportion to the density of states, which in doped crystals missed measurements by more, nearly always falling short, and sometimes had the wrong sign.", "The highest power factor is sought among the dopings of 10¹⁷ to 10²¹ per cm³ that give the coefficient the carriers' own sign, and leave the Fermi level within 0.5 eV of the gap.", "Doping only moves the Fermi level in the static crystal's bands, which is crude at 10²¹ per cm³. Phonon drag and polarons are left out, and whether the crystal can be so doped or so heated isn't calculated.", "The remaining notes are on the crystal's structure and ground state.", "The gap in r²SCAN is typically 20 to 30% too narrow, by our tests."], "values": {"net_doping_per_cm3": [1e+18, 1e+19, 1e+20, 1e+21], "seebeck_coefficient_microvolt_per_K": {"300 K": [-610, -412, -219, -71], "600 K": [-696, -498, -302, -123], "900 K": [-741, -543, -346, -155]}, "seebeck_coefficient_with_scattering_by_density_of_states_microvolt_per_K": {"300 K": [-565, -368, -178, -20], "600 K": [-640, -442, -245, -61], "900 K": [-687, -488, -291, -102]}, "seebeck_coefficient_by_axis_microvolt_per_K": {"best conducting": {"300 K": [-601, -403, -211, -66], "600 K": [-686, -488, -292, -115], "900 K": [-732, -534, -336, -146]}, "second": {"300 K": [-614, -416, -223, -77], "600 K": [-702, -504, -308, -133], "900 K": [-751, -552, -355, -166]}, "third": {"300 K": [-628, -430, -235, -74], "600 K": [-710, -512, -314, -126], "900 K": [-747, -549, -350, -155]}}, "conductivity_over_relaxation_time_1e18_per_ohm_m_s": {"300 K": [0.013, 0.13, 1.3, 11], "600 K": [0.011, 0.11, 1.1, 9.3], "900 K": [0.0089, 0.088, 0.87, 7.5]}, "conductivity_over_relaxation_time_by_axis_1e18_per_ohm_m_s": {"best conducting": {"300 K": [0.02, 0.2, 1.9, 15], "600 K": [0.016, 0.16, 1.6, 13], "900 K": [0.012, 0.12, 1.2, 9.9]}, "second": {"300 K": [0.011, 0.11, 1.1, 11], "600 K": [0.01, 0.1, 1.0, 9.2], "900 K": [0.0085, 0.085, 0.84, 7.5]}, "third": {"300 K": [0.007, 0.07, 0.72, 7.4], "600 K": [0.007, 0.07, 0.7, 6.2], "900 K": [0.0059, 0.058, 0.58, 5.0]}}, "fermi_level_above_the_conduction_band_bottom_eV": {"300 K": [-0.12, -0.06, 0.01, 0.13], "600 K": [-0.3, -0.18, -0.06, 0.1], "900 K": [-0.5, -0.32, -0.14, 0.06]}, "conductivity_mass_in_electron_masses": {"300 K": [2.2, 2.2, 2.2, 2.5], "600 K": [2.5, 2.5, 2.6, 3.0], "900 K": [3.2, 3.2, 3.2, 3.8]}, "seebeck_mass_in_electron_masses": {"300 K": [2.5, 2.5, 2.4, 2.5], "600 K": [2.4, 2.4, 2.4, 2.3], "900 K": [2.3, 2.3, 2.3, 2.1]}, "highest_power_factor_over_relaxation_time_1e10_W_per_m_K2_s": {"300 K": 6.9, "600 K": 15, "900 K": 18}, "doping_at_that_power_factor_per_cm3": {"300 K": 3e+20, "600 K": 6e+20, "900 K": 7e+20}, "seebeck_coefficient_at_that_power_factor_microvolt_per_K": {"300 K": -146, "600 K": -164, "900 K": -182}, "gap_of_these_bands_eV": 2.2}, "structure": {"cell": {"a": 5.183, "b": 5.309, "c": 7.375, "alpha": 89.96, "beta": 89.92, "gamma": 89.84}, "sites": [["Y", "1a", 0, 0, 0], ["Y", "1a", 0.0222, 0.1017, 0.5], ["Y", "1a", 0.4956, 0.6001, 0.5039], ["Y", "1a", 0.5221, 0.4998, 0.0019], ["Al", "1a", 0.0102, 0.5513, 0.2509], ["Al", "1a", 0.0111, 0.5493, 0.7503], ["Al", "1a", 0.5112, 0.0492, 0.751], ["Al", "1a", 0.5113, 0.0505, 0.2516], ["O", "1a", 0.0941, 0.5709, 0.0002], ["O", "1a", 0.2194, 0.8424, 0.294], ["O", "1a", 0.2186, 0.8432, 0.707], ["O", "1a", 0.3032, 0.3432, 0.2966], ["O", "1a", 0.4267, 0.0738, 0], ["O", "1a", 0.5908, 0.0321, 0.5018], ["O", "1a", 0.7177, 0.7579, 0.7944], ["O", "1a", 0.7194, 0.7603, 0.2058], ["O", "1a", 0.8018, 0.2588, 0.7934], ["O", "1a", 0.8037, 0.2583, 0.2066], ["O", "1a", 0.9266, 0.531, 0.5004]], "relaxed_in": "r²SCAN", "starting_structure": "a calculated one from the Open Quantum Materials Database"}, "ground_state": {"method": "r²SCAN", "program": "dft", "energy_above_hull_meV_per_atom": 82, "magnetic_order": "none"}, "notes_on_the_results": {"notes": ["The bands have a gap of 2.20 eV, against a gap of 2.20 eV without spin–orbit coupling.", "Within 0.3 eV of their bottom, the conduction bands have minima at Γ (one valley) and at a point near k = (0.31, −0.38, 0.46) (2 valleys, 0.17 eV higher). Here k is in the reciprocal axes of the conventional cell. Valleys with a barrier of under 15 meV between them count as one."]}, "run_times": {"this_property": ["r²SCAN+SOC single point with band energies, 3 runs (19 atoms, 48 k-points): from 39 s (bands at 98 k-points) to 1.7 min (bands at 267 k-points) on 16 vCPUs (AMD EPYC), summing to 3.3 min.", "BoltzTraP2, band interpolation and Boltzmann transport (19 atoms, 12 bands, 484 irreducible k-points): 8 s on 4 vCPUs (Intel Xeon).", "BoltzTraP2, band interpolation and search for valleys (19 atoms, 12 bands, 484 irreducible k-points): 5 s on 4 vCPUs (Intel Xeon).", "Together these used 54 vCPU-minutes."]}}